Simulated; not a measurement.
{"property": "formation energy and charge levels of a defect in a 2D semiconductor or insulator", "host": "monolayer h-BN (honeycomb)", "formula": "BN", "defect": "Ge on a site of B beside O on a site of N", "symbol": "Ge_B–O_N", "series": ["Atoms on a site of B, beside O on a site of N, in monolayer h-BN, with what is put in changing", "Monolayers with Ge on the site of a cation beside O on the site of an anion, with the host changing"], "method": "Plane-wave PAW DFT in our DFT code, on a free-standing monolayer that repeats only in its plane, with no symmetry and no vibrations. r²SCAN+rVV10 made 77 rough relaxations in a cell of 50 sites at one k-point, from different sites, remade bonds, random moves and net spins, and from the lowest neutral shapes among 120 relaxations in a learned potential. The search had no starts from the learned potential PET-MAD. In 3,051 other cases its starts gave a neutral form over 0.1 eV (4% of a typical gap) below the other first starts' in 1.0%, and such a form of another defect in 2.4%. That test covered only neutral states. r²SCAN+rVV10 relaxed the lowest few at each charge in the main cell of 162 sites at Γ, and HSE06, which has no dispersion here, relaxed the lowest few of those, and each charge's shape at the next. r²SCAN+rVV10 also tried HSE06's lowest. rev-vdW-DF2 relaxed only r²SCAN+rVV10's lowest, or failing that HSE06's. Each of these three functionals has its own lattice, which is held. Forces were brought under 0.025 eV/Å. The charges from −2 to +2 were tried. The screened hybrid is a single point on HSE06's structure. It is r²SCAN with a share of exact exchange that follows the sheet's calculated screening, from 18% at short range to 100% at long range. Spin–orbit coupling is only in the values that name it, which are single points with any moment along the normal. Each listed charge's lowest state in the main cell was tested by our DFT code's search for lower electronic states. A charged cell is corrected to a lone defect by our own form of the dielectric-slab correction (after Komsa and others, Phys. Rev. X 4, 031044), with r²SCAN+rVV10's static polarisabilities and the far atoms' potentials.", "lab_check_and_known_error": "This kind missed its lab check for levels, sites and ionisation energies, and passed it for the type of doping. The levels were measured by tunnelling in Mo and W dichalcogenides on substrates, while these sheets are free, and are themselves uncertain by 0.1 to 0.35 eV. With spin–orbit shifts added, HSE06's one-electron levels missed 21 measured depths by 0.30 eV on average (14% of the gap, against a mark of 10%), mostly by being shallower, and ordered 87% of clearly different pairs rightly. Its charge transition levels missed 12 by 0.29 eV (15%), the screened hybrid's by 0.27 (14%), and both ordered only 55% rightly. HSE06 had the measured type of doping in 24 of 26 cases, and the site, shape or spin in 10 of 14, some of them measured on thicker crystals, and two hosts' ionisation energies missed by 3% on average. Before doubtful measurements were set aside those were 25 of 29, 10 of 15 and, for three hosts, 6%. No formation energy was checked against a measurement. In r²SCAN+rVV10, and mostly in Mo and W dichalcogenides, a cell about twice as large moved formation energies and levels by 0.02 eV on average (under 1% of the mean energy or gap), though a shallow carrier's can move by 0.2. In that functional VASP repeated 49 formation energies to 0.02 eV on average (0.7% of their mean size), and 99 levels to under 0.01 eV (0.3% of the gap). In 59 cases from across this kind, a search with three times the starts found an HSE06 state that was over 0.1 eV lower (4% of a typical gap) at 10 of 195 charges, by up to 0.85 eV, though at none in a Mo or W dichalcogenide.", "definitions": "A defect counts as named while its guests stay near their sites and no other atom leaves its own by most of a bond. Other defects of the same atoms, such as swaps, weren't searched in full. Charge transition levels are thermodynamic, between the lowest shapes and spins found at each charge, and include the weakly screened energy of charging a sheet in vacuum. Of the band gaps, only the screened hybrid's and G₀W₀'s have that energy too, so a level just beyond another method's edge (a negative depth) can be inside a free sheet's gap. The screened hybrid's depths can be a few tenths of an eV too large, as its gap is mostly wider than G₀W₀'s and lacks spin–orbit coupling. A substrate or a dielectric would narrow the gap, and make donors and acceptors shallower. A carrier spreads over the cell if its mean weight on the outer half of the atoms is over 60% of that on all. A charge that is only such a carrier isn't counted, and a method that doesn't hold a charge has no value for its levels. A defect that is positive at mid-gap acts as a donor, and one that is negative as an acceptor, while a neutral one may still be a deep trap. There two charges are given where a level lies within 0.1 eV, and a neutral defect's spread carrier counts as given up. The screening length is 2π times the in-plane polarisability. One-electron levels are Kohn–Sham eigenvalues above that method's valence band, aligned by the far atoms with no charge correction. They're among the ten bands on either side of the last filled one, less those that spread over the cell. Without spin or spin–orbit coupling each holds two electrons. HSE06's solid reservoirs have r²SCAN+rVV10's cells, which are scaled to its own minimum unless they hold layers, chains or molecules. In a limit that is rich in one of the host's elements, the monolayer sets the other's, and no further compound is considered. A method in which the monolayer is unstable against its elements has no such limits. Heights count from the bent sheet, and nearest atoms are in Å from the defect's middle, with z along the normal. Moments are Hirshfeld's. A small v is a vacancy.", "notes": ["The bottom of this sheet's conduction band is a weakly bound state near the vacuum level, so depths from it are less sure.", "Ge_B–O_N(+1) bends or strains the whole cell, so its energy depends on the cell's size.", "Ge_B–O_N(-1) bends or strains the whole cell, so its energy depends on the cell's size.", "In HSE06 the level to the charge +2 lies well inside the valence band, and isn't listed.", "At the charge -2, HSE06 didn't hold a further electron at the defect.", "In HSE06 the charge +1 is stable over less than 0.15 eV, which is within the method's error."], "host_values": {"lattice_constants_Å": {"HSE06": [2.495], "r²SCAN+rVV10": [2.499], "rev-vdW-DF2": [2.509]}, "bonds_in_HSE06_Å": {"B–N": [1.44]}, "band_gap_eV": {"HSE06": 5.67, "screened hybrid": 7.72, "r²SCAN+rVV10": 5.21, "rev-vdW-DF2": 4.36, "r²SCAN+rVV10 with spin–orbit coupling": 5.21, "G₀W₀ from r²SCAN, on HSE06's structure": 7.34}, "valence_band_from_the_vacuum_eV": {"HSE06": -6.57, "screened hybrid": -7.85, "r²SCAN+rVV10": -6.04, "rev-vdW-DF2": -5.97, "r²SCAN+rVV10 with spin–orbit coupling": -6.04}, "static_screening_length_in_r²SCAN+rVV10_Å": 8.6, "formation_energy_eV_per_formula_unit": {"HSE06": -2.67, "r²SCAN+rVV10": -2.69, "rev-vdW-DF2": -2.55}}, "formation_energy_when_neutral_eV": {"caution": "Some of these results are doubtful; see the notes after them.", "from diamond-structure Ge, O₂ gas, α-B and N₂ gas": {"HSE06": 2.05, "r²SCAN+rVV10": 1.95, "rev-vdW-DF2": 1.73}, "on the two limits": "They are lower bounds, since a guest's own compounds with the host's elements may form first, which can raise them by several eV.", "B-rich, with Ge from diamond-structure Ge and O from O₂ gas": {"HSE06": -0.62, "r²SCAN+rVV10": -0.74, "rev-vdW-DF2": -0.82}, "N-rich, with Ge from diamond-structure Ge and O from O₂ gas": {"HSE06": -0.62, "r²SCAN+rVV10": -0.74, "rev-vdW-DF2": -0.82}, "notes_on_the_results": {"caution": ["The defect bends or strains the whole cell, so its energies depend on the cell's size, and a substrate would change them."]}}, "energy_to_part_it_into_its_two_neutral_defects_eV": {"HSE06": 4.37, "r²SCAN+rVV10": 4.21, "rev-vdW-DF2": 4.33}, "charge_with_the_Fermi_level_at_mid_gap": {"HSE06": "0", "screened hybrid": "0", "r²SCAN+rVV10": "0", "rev-vdW-DF2": "0"}, "charges_stable_within_the_gap": {"HSE06": [1, 0, -1], "screened hybrid": [1, 0, -1]}, "charge_transition_levels": [{"transition": "(+1/0)", "from_the_vacuum_eV": {"HSE06": -6.48, "screened hybrid": -6.51, "r²SCAN+rVV10": -6.42, "rev-vdW-DF2": -6.51, "r²SCAN+rVV10 with spin–orbit coupling": -6.42}, "above_the_valence_band_eV": {"HSE06": 0.09, "screened hybrid": 1.34, "r²SCAN+rVV10": -0.38, "rev-vdW-DF2": -0.54, "r²SCAN+rVV10 with spin–orbit coupling": -0.38}, "below_the_conduction_band_eV": {"HSE06": 5.58, "screened hybrid": 6.38, "r²SCAN+rVV10": 5.59, "rev-vdW-DF2": 4.9, "r²SCAN+rVV10 with spin–orbit coupling": 5.59}}, {"transition": "(0/-1)", "from_the_vacuum_eV": {"HSE06": -1.07, "screened hybrid": -1.11, "r²SCAN+rVV10": -1.16, "rev-vdW-DF2": -1.39, "r²SCAN+rVV10 with spin–orbit coupling": -1.16}, "above_the_valence_band_eV": {"HSE06": 5.5, "screened hybrid": 6.73, "r²SCAN+rVV10": 4.89, "rev-vdW-DF2": 4.58, "r²SCAN+rVV10 with spin–orbit coupling": 4.89}, "below_the_conduction_band_eV": {"HSE06": 0.17, "screened hybrid": 0.99, "r²SCAN+rVV10": 0.32, "rev-vdW-DF2": -0.22, "r²SCAN+rVV10 with spin–orbit coupling": 0.32}}], "agreement_of_the_methods": "HSE06, r²SCAN+rVV10 and rev-vdW-DF2 agree on the sign of the formation energy from the elements, and span 0.32 eV, or 16% of the largest. HSE06, screened hybrid, r²SCAN+rVV10 and rev-vdW-DF2 agree on its charge at mid-gap. From the vacuum, the 4 functionals' (+1/0) levels span 0.09 eV, or 2% of HSE06's gap. From the vacuum, the 4 functionals' (0/-1) levels span 0.32 eV, or 6% of HSE06's gap.", "states": [{"charge": 1, "method": "HSE06", "net_spin_μB": 1, "structure": "One Ge lies 1.03 Å along the normal from a site of B, with 2 N at 1.78 Å and 1 O at 1.91 Å. One O lies 0.21 Å along the normal and 0.16 Å sideways from a site of N, with 2 B at 1.45 Å and 1 Ge at 1.91 Å. The two sites are 1.44 Å apart. The sheet bends by 0.7 Å across the cell. The Ge and the O are 1.90 Å apart.", "largest_moments_μB": ["Ge 0.58", "N 0.12", "N 0.12", "O 0.06"], "Bader_charges_e": ["Ge +1.68", "O -1.57"], "one_electron_levels_in_the_gap_eV": {"HSE06": ["4.79: up, empty, 38% on Ge, 34% on B, 21% on N, 8% on O", "5.20: up, empty, 61% on B, 24% on N, 10% on Ge, 5% on O", "5.49: up, empty, 64% on B, 23% on N, 7% on O, 6% on Ge", "5.55: up, empty, 64% on B, 27% on N, 9% on Ge", "5.60: up, empty, 47% on B, 44% on N, 5% on Ge", "1.20: down, empty, 56% on Ge, 29% on N, 8% on B, 6% on O", "5.05: down, empty, 50% on B, 22% on Ge, 22% on N, 6% on O", "5.27: down, empty, 68% on B, 24% on N", "5.59: down, empty, 58% on B, 29% on N, 7% on Ge, 6% on O", "5.64 (×2): down, empty, 58% on B, 34% on N, 6% on Ge"], "r²SCAN+rVV10 with spin–orbit coupling": ["0.39: empty", "4.05: empty", "4.32: empty", "4.47: empty", "4.53: empty", "4.77: empty", "4.82: empty", "4.88 (×2): empty", "5.12 (×2): empty", "5.16 (×3): empty", "5.20: empty"]}, "charge_correction_eV": 0.91, "nearest_atoms": ["Ge 0.00 -0.54 -1.70", "O 0.00 1.07 -0.69", "B -1.29 1.70 -0.48", "B 1.29 1.70 -0.48", "N 1.40 -1.33 -0.93", "N -1.40 -1.33 -0.93", "N -1.25 3.09 -0.27", "N 1.25 3.09 -0.27", "N 2.48 0.91 -0.53", "N -2.48 0.91 -0.53", "B -2.56 -0.55 -0.61", "B 2.56 -0.55 -0.61", "B 1.29 -2.75 -0.68", "B -1.29 -2.75 -0.68", "B 0.00 3.82 -0.21", "N 0.00 -3.42 -0.67"]}, {"charge": 0, "method": "HSE06", "net_spin_μB": 0, "structure": "One Ge lies 1.32 Å along the normal from a site of B, with 2 N at 1.88 Å and 1 O at 2.13 Å. One O lies 0.08 Å along the normal and 0.14 Å sideways from a site of N, with 2 B at 1.41 Å and 1 Ge at 2.13 Å. The two sites are 1.44 Å apart. The sheet bends by 0.6 Å across the cell. The Ge and the O are 2.13 Å apart.", "Bader_charges_e": ["Ge +1.22", "O -1.61"], "one_electron_levels_in_the_gap_eV": {"HSE06": ["0.09: filled, 87% on N, 12% on B", "0.54: filled, 44% on Ge, 42% on N, 9% on B", "5.45: empty, 43% on Ge, 30% on B, 21% on N, 6% on O"], "r²SCAN+rVV10 with spin–orbit coupling": ["0.12 (×2): filled", "0.46 (×2): filled", "4.72 (×2): empty", "5.18 (×2): empty"]}, "nearest_atoms": ["Ge 0.00 -0.52 -1.89", "O 0.00 1.05 -0.45", "B -1.26 1.67 -0.33", "B 1.26 1.67 -0.33", "N 1.37 -1.32 -0.87", "N -1.37 -1.32 -0.87", "N -1.25 3.09 -0.15", "N 1.25 3.09 -0.15", "N 2.47 0.91 -0.41", "N -2.47 0.91 -0.41", "B 2.51 -0.56 -0.52", "B -2.51 -0.56 -0.52", "B 1.28 -2.71 -0.59", "B -1.28 -2.71 -0.59", "B 0.00 3.81 -0.11", "N 0.00 -3.42 -0.58"]}, {"charge": -1, "method": "HSE06", "net_spin_μB": 1, "structure": "One Ge lies 1.61 Å along the normal and 0.06 Å sideways from a site of B, with 2 N at 1.96 Å. One O lies 0.38 Å along the normal and 0.11 Å sideways from a site of N, with 2 B at 1.38 Å. The two sites are 1.44 Å apart. The sheet bends by 0.7 Å across the cell. The Ge and the O are 2.83 Å apart.", "largest_moments_μB": ["Ge 0.70"], "Bader_charges_e": ["Ge +0.56", "O -1.65"], "one_electron_levels_in_the_gap_eV": {"HSE06": ["0.14: up, filled, 85% on N, 13% on B", "0.49: up, filled, 71% on N, 16% on Ge, 10% on B", "1.12: up, filled, 80% on N, 18% on B", "1.23: up, filled, 44% on Ge, 43% on N, 11% on B", "4.50: up, filled, 68% on Ge, 14% on N, 13% on B", "0.15: down, filled, 85% on N, 13% on B", "0.58: down, filled, 76% on N, 11% on B, 9% on Ge", "1.13: down, filled, 80% on N, 18% on B", "1.58: down, filled, 56% on Ge, 34% on N, 9% on B"], "r²SCAN+rVV10 with spin–orbit coupling": ["0.16 (×2): filled", "0.53: filled", "0.61: filled", "1.13: filled", "1.19 (×2): filled", "1.41: filled", "4.18: filled"]}, "charge_correction_eV": 0.97, "nearest_atoms": ["Ge 0.01 -0.56 -2.13", "O -0.01 1.06 0.19", "B -1.22 1.67 -0.03", "B 1.21 1.67 0.00", "N 1.37 -1.25 -0.88", "N -1.37 -1.25 -0.91", "N -1.25 3.12 -0.01", "N 1.24 3.12 0.02", "N 2.45 0.93 -0.16", "N -2.45 0.93 -0.20", "B 2.47 -0.52 -0.41", "B -2.48 -0.52 -0.46", "B 1.27 -2.64 -0.64", "B -1.28 -2.64 -0.67", "B -0.01 3.83 0.03", "N 0.00 -3.37 -0.66"]}], "lowest_neutral_shapes_of_the_search": [{"method": "r²SCAN+rVV10, roughly, in the small cell", "above_the_lowest_eV": 0.0, "net_spin_μB": 0, "structure": "One Ge lies 1.31 Å along the normal from a site of B, with 2 N at 1.89 Å and 1 O at 2.11 Å. One O lies 0.05 Å along the normal and 0.12 Å sideways from a site of N, with 2 B at 1.42 Å and 1 Ge at 2.11 Å. The two sites are 1.44 Å apart. The sheet bends by 0.4 Å across the cell. The Ge and the O are 2.11 Å apart."}, {"method": "r²SCAN+rVV10, roughly, in the small cell", "above_the_lowest_eV": 2.21, "net_spin_μB": 0, "structure": "One Ge lies 0.05 Å along the normal and 0.50 Å sideways from a site of B, with 2 N at 1.81 and 1.83 Å, 1 O at 1.85 Å and 2 B at 2.09 and 2.39 Å. One O lies 1.29 Å along the normal and 0.45 Å sideways from a site of N, with 1 B at 1.37 Å and 1 Ge at 1.85 Å. From it, that site's other neighbours are 1 B at 2.61 Å. The two sites are 1.44 Å apart. The sheet bends by 0.5 Å across the cell. The Ge and the O are 1.84 Å apart."}], "run_times": ["r²SCAN+rVV10 single point in our DFT code (50 atoms): 9 s on 4 vCPUs (AMD EPYC).", "r²SCAN+rVV10 rough relaxations of the search, up to eight in turn, in our DFT code, 17 runs (50 atoms): 26 to 3,329 s each on 4 vCPUs (AMD EPYC 9755).", "relaxations with a learned potential, and not DFT (50 atoms): 4 s on one shared H100.", "r²SCAN+rVV10 single point in our DFT code, 5 runs (162 atoms): 28 to 175 s each on 16 vCPUs (AMD EPYC, AMD EPYC 9755, Intel Xeon 6975P-C).", "r²SCAN+rVV10 relaxation in our DFT code, 8 runs (162 atoms): 161 to 744 s each on 16 vCPUs (AMD EPYC 9755).", "HSE06 single point in our DFT code (162 atoms): 16 s on one H200.", "HSE06 relaxation in our DFT code, 11 runs (162 atoms): 16 to 62 s each on one H100.", "HSE06 search for a lower electronic state in our DFT code, 4 runs (162 atoms): 28 to 35 s each on one H100.", "screened hybrid single point in our DFT code (162 atoms): 33 s on one H200.", "screened hybrid single point with a search for a lower electronic state in our DFT code, 4 runs (162 atoms): 40 to 84 s each on one H100.", "rev-vdW-DF2 single point in our DFT code (162 atoms): 27 s on 16 vCPUs (AMD EPYC).", "rev-vdW-DF2 relaxation with a search for a lower electronic state in our DFT code, 4 runs (162 atoms): 151 to 535 s each on 16 vCPUs (AMD EPYC 9755).", "r²SCAN+rVV10 search for a lower electronic state in our DFT code, 3 runs (162 atoms): 199 to 321 s each on 16 vCPUs (AMD EPYC 9755).", "r²SCAN+rVV10 spin–orbit single point in our DFT code (162 atoms): 14 s on one H200.", "r²SCAN+rVV10 spin–orbit single point with a search for a lower electronic state in our DFT code, 3 runs (162 atoms): 11 to 27 s each on one H100."]}